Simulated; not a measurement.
{"formula": "Mn2NbV3O12", "space_group": "Pm", "property": "orbital make-up of the electronic states", "method": {"name": "r²SCAN+U (U = 1.7 eV on Mn and 1 eV on V), with Löwdin's projections of the states", "program": "our DFT code", "known_error": "In our tests on eleven compounds of Cr to Ni, VASP's U, which acts on other orbitals than our DFT code's, gave the d states 1 to 9 points more of the valence edge, in one made the lowest empty state another band's, and moved the d states' centre up by up to 0.4 eV and the anion's p down by up to 0.6 in the five where those were compared, while another choice of orbitals often changes a share by 10 to 60% of itself."}, "notes": ["Our DFT code projects the states on free atoms' orbitals, made orthogonal by Löwdin's method, and our own script averages over energy, so counts and shares are approximate.", "A shell's centre is the mean energy of the middle 80% of its filled states, over all its element's atoms, and its marks are the means around their 10% and 90% points. Its count includes its share of the bonds, so a formally empty shell has one too.", "What a shell has below the lowest energy that is counted, as in the 2s bands of N, O and F, is left out, so its count can be short.", "Energies are from the valence-band top, and states are counted down to −12 eV. A shell may have gaps between its marks, so its centre is a mean and needn't be a level. Weight in a distant band can pull a mark far out, and the centre too.", "The U lowers the filled states of the shell that it acts on and raises the empty ones, so these figures depend on its size.", "The shares of the highest filled and the lowest empty state are means over any states that are degenerate with them. Those within 0.3 eV can differ, since a flatter band nearby can outweigh that state.", "The rest of the states lies in shells that aren't named, such as most elements' outer s, or in no orbital, as between the atoms. Most metals' empty p shells aren't projected on, so their neighbours' counts and shares take in part of that weight.", "The remaining notes are on the crystal's structure and ground state.", "In our tests on oxides of divalent Mn or Ni, the gap in r²SCAN with a U was mostly too narrow, by up to 1.8 eV.", "r²SCAN+U can choose the wrong magnetic order, or give one to a crystal that really has none."], "caution": "The crystal's structure or ground state is in some doubt; see the notes after the results.", "structure": {"cell": {"a": 6.762, "b": 3.577, "c": 9.171, "beta": 109.07}, "sites": [["Mn", "1a", 0, 0, 0], ["Mn", "1b", 0.4787, 0.5, 0.494], ["Nb", "1a", 0.4461, 0, 0.8162], ["V", "1a", 0.5412, 0, 0.1893], ["V", "1b", 0.0132, 0.5, 0.682], ["V", "1b", 0.9457, 0.5, 0.3061], ["O", "1a", 0.0972, 0, 0.6877], ["O", "1a", 0.3222, 0, 0.0292], ["O", "1a", 0.4471, 0, 0.3357], ["O", "1a", 0.522, 0, 0.6427], ["O", "1a", 0.6888, 0, 0.9784], ["O", "1a", 0.8609, 0, 0.3022], ["O", "1b", 0.0379, 0.5, 0.1577], ["O", "1b", 0.1581, 0.5, 0.4649], ["O", "1b", 0.3397, 0.5, 0.8045], ["O", "1b", 0.6227, 0.5, 0.1969], ["O", "1b", 0.7967, 0.5, 0.5294], ["O", "1b", 0.9412, 0.5, 0.8409]], "relaxed_in": "r²SCAN+U (U = 1.7 eV on Mn and 1 eV on V)", "starting_structure": "a calculated one from the Open Quantum Materials Database"}, "values": {"filled_shells": {"Mn 3d": {"electrons_per_atom": 5.1, "centre_eV": -2.86, "lower_mark_eV": -5.2, "upper_mark_eV": -0.9}, "Nb 4d": {"electrons_per_atom": 2.6, "centre_eV": -4.99, "lower_mark_eV": -6.6, "upper_mark_eV": -2.6}, "V 3d": {"electrons_per_atom": 2.9, "centre_eV": -4.77, "lower_mark_eV": -6.3, "upper_mark_eV": -2.4}, "O 2p": {"electrons_per_atom": 4.8, "centre_eV": -3.89, "lower_mark_eV": -6.0, "upper_mark_eV": -2.0}}, "shares_within_0.3_eV_of_the_valence_band_top_percent": {"Mn 3d": 44, "O 2p": 43, "V 3d": 8, "Nb 4d": 1, "the rest": 4}, "shares_within_0.3_eV_of_the_conduction_band_bottom_percent": {"V 3d": 74, "O 2p": 19, "Mn 3d": 2, "Nb 4d": 1, "the rest": 5}, "shares_of_the_highest_filled_state_percent": {"O 2p": 46, "Mn 3d": 45, "V 3d": 4, "Nb 4d": 1, "the rest": 4}, "shares_of_the_lowest_empty_state_percent": {"V 3d": 77, "O 2p": 16, "Nb 4d": 1, "Mn 3d": 1, "the rest": 5}, "other_spins_edge_below_the_valence_band_top_eV": 1.74, "other_spins_edge_above_the_conduction_band_bottom_eV": 0.22, "top_and_bottom_have_opposite_spins": false}, "ground_state": {"method": "r²SCAN+U", "program": "our DFT code", "energy_above_hull_meV_per_atom": 22, "magnetic_order": "ferromagnetic", "kind_of_order_is_decided_in_this_method": false}, "notes_on_the_results": {"notes": ["The remaining notes are on the crystal's structure and ground state.", "The magnetic order is undecided, since the lowest states are too close to rank with confidence.", "The gap depends on the order: in r²SCAN+U and on the same k-points, another state, with opposed spins and no net moment, has a gap that is 0.24 eV wider."]}, "run_times": {"this_property": ["Our DFT code, r²SCAN+U single point with density of states (18 atoms, 84 k-points, 1,008-point k-mesh for the density of states, spin-polarised): 98 s on 16 vCPUs (AMD EPYC)."]}}